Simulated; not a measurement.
{"property": "energy of a planar fault", "host": "ZnO", "host_structure": "wurtzite", "fault": "I2 stacking fault on (0 0 0 1)", "condition": "−2% of biaxial strain", "series": ["The I2 stacking fault on (0 0 0 1) in wurtzite ZnO, by biaxial strain"], "definition": "The energy is the excess over the perfect crystal, for each unit of the fault's area. The strain lies in the fault's plane, and the crystal is free along the normal.", "method": "r²SCAN, with plane waves and PAW, in a periodic cell of 36 atoms with no vacuum, and one fault in its 48 Å. The stacking defines the structure, so none was searched for. The atoms and the cell relaxed along the normal, keeping the threefold symmetry. The plane waves faded out smoothly about a cutoff of 540 eV, with Gaussian smearing of 0.01 eV, and energies are taken to zero width. It was relaxed on 9×9×1 k-points, and its energy is on 15×15×1. The DFT code's search for lower electronic states ran on each final structure, and included magnetic ones. HSE06, PBEsol and LDA repeated it as single points on r²SCAN's structures, at 510, 510 and 510 eV. The structures were scaled by 0.999 for PBEsol and 0.986 for LDA, which brings the pure host to that functional's own volume. HSE06 took the coarser mesh, and its energies add r²SCAN's change from that to the finer one. TASK gave band edges alone. There is no spin–orbit coupling, and no vibration or temperature. Neighbours are listed out to 2.40 Å, or to 1.22 times the nearest one's distance if that is more.", "known_errors": "Against measured intrinsic, I2 and single Shockley faults in 20 semiconductors, the median error was 10% (6 mJ/m²) in r²SCAN, 11% in HSE06, 18% in PBEsol and 29% in LDA. r²SCAN missed by a factor of 1.7 to 4.6 in ZnO, where it was low, and in GaN, InN, BeO, ZnS and ZnSe, where it was high. Other stackings' energies weren't checked. Cells half as long again moved 14 faults' energies by 1.2 mJ/m² (0.5%) on average, and at most by 9 (2.5%). The effect of strain or of carriers hasn't been checked against measurements.", "fault_energy_mJ_per_m2": {"r2SCAN": 48.3, "HSE06": 58.3, "PBEsol": 37.3, "LDA": 36.6}, "agreement": "The methods agree on the sign. They span 21.7, or 48% of their mean size.", "band_edges": {"about": "These are one-electron levels of the repeated cell, with no exciton. Each shift is from the perfect crystal's edge, aligned by the atoms' potentials midway between faults, and a narrowing over the gap means that the bands overlap. r²SCAN looked for the edges at the crystal's valleys and along lines of the plane's zone, and the other functionals took its best k-points, which are in the cell's first two reciprocal vectors. A share is a level's within 6 Å of a fault's middle, where 28% of the atoms lie. A level that the fault binds weakly or repels depends on the faults' spacing, and on the field that their steps of potential leave between them. A shift away from the gap comes from the repetition, and a lone fault has none. Against 12 measured falls of an exciton's energy at stacking faults, HSE06's narrowing had a median error of 23% (0.03 eV). It was within 15% for six of seven faults in 4H-SiC and 78% too large for the (4,1) fault, and 31 to 52% too small in GaN, ZnO and GaAs. Other boundaries' levels weren't checked. Cells half as long again moved five narrowings by 0.02 eV (14%) on average, and more than doubled 3C-SiC's, which is polar.", "HSE06": {"perfect_gap_eV": 2.523, "narrowing_eV": 0.033, "last_filled_level": {"shift_eV": 0.016, "share_near_a_fault": 0.31, "k_in_the_plane": [0.0, 0.0]}, "first_empty_level": {"shift_eV": -0.017, "share_near_a_fault": 0.34, "k_in_the_plane": [0.0, 0.0]}}, "r2SCAN": {"perfect_gap_eV": 1.232, "narrowing_eV": 0.028, "last_filled_level": {"shift_eV": 0.013, "share_near_a_fault": 0.3, "k_in_the_plane": [0.0, 0.0]}, "first_empty_level": {"shift_eV": -0.015, "share_near_a_fault": 0.33, "k_in_the_plane": [0.0, 0.0]}}, "TASK": {"perfect_gap_eV": 2.184, "narrowing_eV": 0.041, "last_filled_level": {"shift_eV": 0.019, "share_near_a_fault": 0.31, "k_in_the_plane": [0.0, 0.0]}, "first_empty_level": {"shift_eV": -0.022, "share_near_a_fault": 0.36, "k_in_the_plane": [0.0, 0.0]}}, "agreement_on_the_narrowing": "The methods agree on the sign. They span 0.013, or 38% of their mean size."}, "rise_in_an_electron's_potential_energy_across_the_fault_towards_the_cation_face_eV": {"r2SCAN": -0.1, "HSE06": -0.114, "PBEsol": -0.088, "LDA": -0.087}, "at_the_fault_r2SCAN": {"energy_for_each_cell_of_the_plane_meV": 26.3, "area_of_that_cell_ang2": 8.71, "on_the_coarser_mesh_mJ_per_m2": 48.3, "expansion_along_the_normal_ang": 0.013, "layers_by_cubic_or_hexagonal_stacking": "hhhhhhhhcchhhhhhhh", "nearest_inequivalent_atoms": [{"element": "Zn", "height_ang": -4.97, "stacking": "hexagonal", "neighbours_ang": "3 O at 1.958, 1 O at 1.963", "bader_charge_e": 1.29}, {"element": "O", "height_ang": -3.01, "stacking": "hexagonal", "neighbours_ang": "4 Zn at 1.960", "bader_charge_e": -1.29}, {"element": "Zn", "height_ang": -2.31, "stacking": "cubic", "neighbours_ang": "3 O at 1.959, 1 O at 1.966", "bader_charge_e": 1.29}, {"element": "O", "height_ang": -0.35, "stacking": "cubic", "neighbours_ang": "3 Zn at 1.959, 1 Zn at 1.966", "bader_charge_e": -1.28}, {"element": "Zn", "height_ang": 0.35, "stacking": "cubic", "neighbours_ang": "3 O at 1.959, 1 O at 1.966", "bader_charge_e": 1.28}, {"element": "O", "height_ang": 2.31, "stacking": "cubic", "neighbours_ang": "3 Zn at 1.958, 1 Zn at 1.966", "bader_charge_e": -1.29}, {"element": "Zn", "height_ang": 3.01, "stacking": "hexagonal", "neighbours_ang": "3 O at 1.958, 1 O at 1.963", "bader_charge_e": 1.29}, {"element": "O", "height_ang": 4.97, "stacking": "hexagonal", "neighbours_ang": "3 Zn at 1.958, 1 Zn at 1.963", "bader_charge_e": -1.29}]}, "perfect_crystal_r2SCAN": {"space_group": "P6_3mc (186)", "unstrained_cell_to_which_the_indices_refer": {"a_ang": 3.236, "b_ang": 3.236, "c_ang": 5.212, "alpha": 90.0, "beta": 90.0, "gamma": 120.0}, "bulk_modulus_at_fixed_shape_and_sites_GPa": 150, "unstrained_gap_eV": 1.26, "stress_xx_yy_zz_GPa_tension_positive": [-4.6, -4.6, 0.0], "atoms": [{"element": "O", "neighbours_ang": "3 Zn at 1.958, 1 Zn at 1.963", "bader_charge_e": -1.29}, {"element": "Zn", "neighbours_ang": "3 O at 1.958, 1 O at 1.963", "bader_charge_e": 1.29}]}, "structure_r2SCAN": {"space_group": "R3m (160)", "cell_ang": [[3.171, 0.0, 0.0], [1.585, 2.746, 0.0], [-1.585, -0.915, 47.853]], "atoms_ang": ["Zn 0.000 0.000 -0.006", "O 0.000 0.000 1.957", "Zn 3.171 1.831 2.652", "O 3.171 1.831 4.615", "Zn 0.000 0.000 5.310", "O 0.000 0.000 7.273", "Zn 3.171 1.831 7.968", "O 3.171 1.831 9.931", "Zn 0.000 0.000 10.626", "O 0.000 0.000 12.589", "Zn 3.171 1.831 13.284", "O 3.171 1.831 15.247", "Zn 0.000 0.000 15.942", "O 0.000 0.000 17.904", "Zn 3.171 1.831 18.600", "O 3.171 1.831 20.563", "Zn 0.000 0.000 21.259", "O 0.000 0.000 23.224", "Zn 1.585 0.915 23.921", "O 1.585 0.915 25.887", "Zn 3.171 1.831 26.582", "O 3.171 1.831 28.545", "Zn 1.585 0.915 29.240", "O 1.585 0.915 31.203", "Zn 3.171 1.831 31.898", "O 3.171 1.831 33.861", "Zn 1.585 0.915 34.556", "O 1.585 0.915 36.519", "Zn 3.171 1.831 37.214", "O 3.171 1.831 39.177", "Zn 1.585 0.915 39.872", "O 1.585 0.915 41.835", "Zn 3.171 1.831 42.530", "O 3.171 1.831 44.493", "Zn 1.585 0.915 45.188", "O 1.585 0.915 47.151"]}, "run_times": ["r²SCAN relaxation of the perfect crystal, in the DFT code (4 atoms): 13 s on 8 vCPUs (AMD EPYC).", "r²SCAN relaxation of a fault, with single points of it and of the perfect crystal, in the DFT code (36 atoms): 290 s on 16 vCPUs (AMD EPYC).", "HSE06 single points on r²SCAN's structures, in the DFT code (36 atoms): 895 s on 16 vCPUs (Intel Xeon 6975P-C).", "PBEsol search for the perfect crystal's volume, in the DFT code (4 atoms): 4 s on 8 vCPUs (AMD EPYC).", "PBEsol single points on r²SCAN's structures, in the DFT code (36 atoms): 376 s on 16 vCPUs (Intel Xeon).", "LDA search for the perfect crystal's volume, in the DFT code (4 atoms): 6 s on 8 vCPUs (AMD EPYC).", "LDA single points on r²SCAN's structures, in the DFT code (36 atoms): 581 s on 16 vCPUs (Intel Xeon).", "TASK single points on r²SCAN's structures, in the DFT code (36 atoms): 256 s on 16 vCPUs (Intel Xeon 6975P-C)."]}